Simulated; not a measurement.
{"formula": "Mn3Fe(PO4)4", "space_group": "Cm", "property": "effective masses", "method": {"name": "r²SCAN+U without spin–orbit coupling or phonons, as the bare bands' conductivity masses, averaged over each edge's carriers at 300 K", "program": "The DFT code and BoltzTraP2 26.3.1", "known_error": "We have no test on magnets, whose masses depend strongly on the functional and the U."}, "notes": ["A carrier's mass is the harmonic mean over directions.", "The distance to the next band is the least at one k-point, among the states within 0.1 eV of the edge.", "A density-of-states mass is that of one band with both spins which would hold as many carriers.", "The moments are held in their order, which a real crystal may have lost at 300 K. Another order, even of nearly the same energy, can halve or double a heavy mass.", "The calculated cell is nearly 2 copies of a smaller one. That folds the bands, so the next band can be the same one, brought from another wavevector.", "These masses can depend strongly on the U, and with the same U two codes differed by a quarter in one of our tests. Real carriers in such a crystal may hop as small polarons, which are left out.", "The remaining notes are on the crystal's structure and ground state.", "In our tests on oxides, the gap in r²SCAN with a U missed measured ones by 0.5 eV on average, and was about as often too wide as too narrow.", "r²SCAN+U can choose the wrong magnetic order, or give one to a crystal that really has none."], "caution": "Some of these results are doubtful; see the notes after them.", "values": {"electron_mass_mₑ": 2.8, "electron_masses_by_direction_mₑ": {"along b": 1.0, "at 7° from the normal to the ab plane": 13, "at 7° from a": 43}, "electron_density_of_states_mass_mₑ": 4.4, "effective_density_of_conduction_states_at_300_K_per_cm3": 2.3e+20, "distance_to_the_next_conduction_band_of_its_spin_eV": 0.25, "distance_to_the_conduction_bottom_of_the_other_spin_eV": 0.0, "hole_mass_mₑ": 2.0, "hole_masses_by_direction_mₑ": {"along b": 0.74, "along c": 8.0, "along a": 22}, "hole_density_of_states_mass_mₑ": 3.5, "effective_density_of_valence_states_at_300_K_per_cm3": 1.6e+20, "distance_to_the_next_valence_band_of_its_spin_eV": 0.17, "distance_to_the_valence_top_of_the_other_spin_eV": 0.0}, "structure": {"cell": {"a": 19.414, "b": 11.803, "c": 4.804, "beta": 90.03}, "sites": [["Mn", "2a", 0, 0, 0], ["Mn", "2a", 0.2485, 0, 0.3326], ["Mn", "4b", 0.0347, 0.2509, 0.501], ["Mn", "4b", 0.2848, 0.2493, 0.8397], ["Fe", "2a", 0.5038, 0, 0.9809], ["Fe", "2a", 0.7548, 0, 0.3661], ["P", "2a", 0.0939, 0, 0.5208], ["P", "2a", 0.343, 0, 0.813], ["P", "2a", 0.5961, 0, 0.5304], ["P", "2a", 0.8469, 0, 0.8185], ["P", "4b", 0.191, 0.2527, 0.3194], ["P", "4b", 0.4411, 0.2483, 0.0218], ["O", "2a", 0.0814, 0, 0.2063], ["O", "2a", 0.1716, 0, 0.5695], ["O", "2a", 0.3296, 0, 0.1274], ["O", "2a", 0.4201, 0, 0.7646], ["O", "2a", 0.5832, 0, 0.2205], ["O", "2a", 0.6726, 0, 0.5919], ["O", "2a", 0.835, 0, 0.1287], ["O", "2a", 0.924, 0, 0.7579], ["O", "4b", 0.0591, 0.102, 0.6675], ["O", "4b", 0.0589, 0.3994, 0.68], ["O", "4b", 0.1131, 0.2532, 0.2715], ["O", "4b", 0.2034, 0.2517, 0.6344], ["O", "4b", 0.2253, 0.1506, 0.1715], ["O", "4b", 0.2265, 0.3548, 0.176], ["O", "4b", 0.3075, 0.102, 0.6677], ["O", "4b", 0.3104, 0.3994, 0.6672], ["O", "4b", 0.3632, 0.2489, 0.0694], ["O", "4b", 0.4534, 0.2489, 0.7066], ["O", "4b", 0.476, 0.1465, 0.1681], ["O", "4b", 0.476, 0.3506, 0.1669]], "relaxed_in": "r²SCAN+U (U = 1.7 eV on Mn and 2.5 eV on Fe)", "starting_structure": "a calculated one from the Materials Project"}, "ground_state": {"method": "r²SCAN+U", "program": "dft", "energy_above_hull_meV_per_atom": 13, "magnetic_order": "ferrimagnetic", "kind_of_order_is_decided_in_this_method": false}, "notes_on_the_results": {"notes": ["The gap of these bands, 1.50 eV, is well under HSE06's, 2.92, but HSE06 can overstate the gaps of such compounds, so either may be the nearer.", "The remaining notes are on the crystal's structure and ground state.", "The magnetic order is undecided, since the lowest states are too close to rank with confidence. Its opposed Mn and Fe moments are equal, as in an antiferromagnet, and it counts as ferrimagnetic only because no symmetry relates their sites.", "In rougher runs, whose k-points may differ, another magnetic order lies only 1.8 meV per Mn or Fe atom above the one that is given, and has a gap in r²SCAN+U that is about 0.4 eV narrower."]}, "run_times": {"this_property": ["r²SCAN+U single point with band energies, 7 runs (48 atoms, 64 k-points, spin-polarised): from 85 s (bands at 34 k-points) to 8.7 min (bands at 228 k-points) on 16 vCPUs (Intel Xeon), summing to 44 min.", "BoltzTraP2, band interpolation and Boltzmann transport (48 atoms, 12 bands, 496 irreducible k-points): 7 s on 4 vCPUs (AMD EPYC).", "Together these used 12 vCPU-hours."]}}